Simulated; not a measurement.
{"series": "Guests making the same hops into vacancies of amorphous Ta₅₀N₃₂O₁₈, in which only the guest changes", "guest": "B", "host": "amorphous Ta₅₀N₃₂O₁₈", "what": "One B atom on a site of Ta, hopping into a vacancy of that site's element beside it. A real glass needn't diffuse by vacancies, which can close up, above all when it's warm.", "method": "Plane-wave PAW DFT in our DFT code, in neutral cells at the host's own lattice, with a Gaussian smearing of 0.1 eV and no vibrational terms. r²SCAN relaxed the atoms to about 0.025 eV/Å, and ran climbing-image elastic bands to 0.06, at the one k-point (¼, ¼, ¼) and without the program's default test that a top has only one unstable direction. Its energies are single points with a search for lower electronic states, on a shifted 2×2×2 mesh, with a smooth cutoff centred on 540 eV, and are extrapolated to no smearing. PBEsol and RPBE have the same structures, scaled to the host's volume in that functional, with no relaxation or search of their own, so a very low barrier can come out negative. They start from r²SCAN's state, or for a foreign guest from V to Ni afresh, with a moment on it.", "search": "The learned potential PET-MAD-S 1.6 tried 24 random vacancies, each with up to three of its nearest like atoms. 22 stayed open at both ends of a hop with a barrier, and each took its easiest such hop. r²SCAN ran 12 of them for the host's own atom, and these are among those that it confirmed. So they aren't a fair sample of all its sites, and probably favour that atom over a guest. A guest starts from that atom's band. The potential also relaxed three bowed paths for it, and r²SCAN ran the lowest that went another way, if that was about as low. Other neighbours' hops, and the vacancy's way back round the guest, weren't tried.", "definitions": "The substitution energy is that of exchanging a host atom for the guest, with both elements as reservoirs. It and the binding count from any lower state to which the host relaxed once its atom was put back (host_settled_by_eV). A vacancy's formation energy is against its own element too. The binding is positive where the guest makes the vacancy cheaper to form. The barrier is the path's top over its start. The activation over the host's own atom is the guest's barrier, less that atom's on the same hop and less the binding. An element's reference is its crystal, relaxed in each functional: α-rhombohedral B; body-centred cubic Ta. A rate is (kT/h) exp(−barrier/kT), with that prefactor assumed, for a guest that is already at the start. It ignores the hop back, and so is no rate of diffusion. Neighbours lie within 0.45 Å of the sum of the two covalent radii. Charges and volumes are Bader's, and are null where the program warned of unstable basins at or beside the guest, and for Be, whose charges proved erratic. Moments are Hirshfeld's, and in a host that is otherwise no magnet a small one on the cell alone may be an artefact. atoms_near lists those within 3.6 Å of the guest, by their x, y and z from it in Å. band is at the one k-point, and gives each image's distance of the guest from its start in Å, and its energy in eV. Of the other bands, an unfinished one was usually stopped as too high, so its top is no saddle, and one to no well ends under 0.05 eV below its top. band's_warnings are the program's own codes. estimated_change_at_a_relaxed_volume_eV comes from the pressures and the bulk modulus, and isn't included in any value.", "lab_check": "This sort of host hasn't been checked. In metallic glasses, changes between guests in the main method's mean activation over the host's own atom missed those in measured activation energies of diffusion by 105% of their size.", "known_errors": "Sites differ, and one guest's barriers in one host scatter by a median 60% of their mean. A missed path leaves a barrier too high. Twice as many bowed paths from another seed moved 48 barriers by a mean of 0.000 eV (0.0% of their mean size). Going from the one k-point to the mesh moved 1309 barriers of voids and vacancies by a mean of 0.05 eV (5% of their mean size), and a 3×3×3 mesh then moved 16 voids' barriers by a mean of 0.02 eV (1% of their mean size). VASP's r²SCAN, on the same structures, differed from 23 barriers by a mean of 0.005 eV (0.5% of their mean size). The test of a top's order left 13 voids' barriers unchanged, 12 of them in metallic glasses. Three more, in trial cells of nitrides, gave no comparison, as the repeat found a lower start. No larger cell was tried.", "the_host": {"cells": "3 periodic cells with no surface, chosen from four or five for a low energy and no strong Bragg peak, though so small a cell can be partly ordered or demixed. Learned potentials quenched them from the melt (NEP89, under 1 GPa, at about 100 and 600 K/ps; PET-MAD-S 1.6 at about 300 K/ps), with springs to keep hot anions from pairing. The learned PET-MAD-S 1.6 annealed each briefly and kept whichever of 410 or more local disturbances, swaps of unlike atoms among them, lowered it, and r²SCAN relaxed it to about zero stress. Such a glass can still settle further, and a deposited film can be more porous, less pure or crystalline.", "atoms_in_a_cell": {"N": 36, "O": 20, "Ta": 56}, "in_r²SCAN_without_spin": {"density_g_cm3": 13.16, "one_cell's_rough_bulk_modulus_GPa": 230, "states_at_the_Fermi_level_per_eV_and_atom": 0.28, "mean_Bader_charges_e": {"N": -1.71, "O": -1.29, "Ta": 1.56}}}, "over_the_hops": {"on_Ta_sites": {"substitution_energy_eV": {"count": 4, "mean": {"r²SCAN": 1.26, "PBEsol": 1.53, "RPBE": 1.02}, "r²SCAN's_range": [1.09, 1.7], "r²SCAN's_standard_error": 0.15, "methods'_agreement_beyond_0.05_eV": {"on_each_member's_sign": {"agree": 4, "disagree": 0}, "on_each_pair's_order": {"agree": 1, "disagree": 0, "too_close_to_tell": 5}}}, "binding_to_the_vacancy_eV": null, "barrier_eV": {"count": 2, "mean": {"r²SCAN": 1.39, "PBEsol": 1.33, "RPBE": 1.28}, "r²SCAN's_range": [0.52, 2.26], "r²SCAN's_standard_error": 0.87, "methods'_agreement_beyond_0.05_eV": {"on_each_member's_sign": {"agree": 2, "disagree": 0}, "on_each_pair's_order": {"agree": 1, "disagree": 0}}}, "activation_over_the_host's_own_atom_eV": null}}, "hops": [{"hop": 1, "cell": 1, "between_sites_of": "Ta", "left_the_site": "With no vacancy beside it, the guest slid 1.3 Å off the site.", "no_binding": "The guest's places with and without the vacancy are 3.1 Å apart, so the difference between two sites would count as binding.", "doubts": ["At the start, the guest lies over 1 Å from its place in the hop of the host's own atom."], "barrier_eV": {"r²SCAN": 2.26, "PBEsol": 2.22, "RPBE": 2.04}, "end_over_start_eV": {"r²SCAN": 1.26, "PBEsol": 1.23, "RPBE": 1.23}, "substitution_energy_eV": {"r²SCAN": 1.7, "PBEsol": 1.89, "RPBE": 1.1}, "barrier_of_the_host's_own_atom_eV": {"r²SCAN": 2.1, "PBEsol": 2.14, "RPBE": 1.8}, "vacancy's_formation_energy_with_no_guest_eV": {"r²SCAN": 0.29, "PBEsol": 0.33, "RPBE": -0.15}, "log10_of_the_hop's_rate_per_s": {"100 °C": {"r²SCAN": -17.6, "PBEsol": -17.1, "RPBE": -14.7, "spread": 2.9}, "400 °C": {"r²SCAN": -3.8, "PBEsol": -3.5, "RPBE": -2.1, "spread": 1.7}}, "in_r²SCAN": {"with_no_vacancy": {"distance_from_the_site_Å": 1.3, "neighbours": {"N": {"count": 1, "shortest_Å": 1.38, "mean_Å": 1.38}, "Ta": {"count": 4, "shortest_Å": 2.27, "mean_Å": 2.47}}, "charge_e": 0.35, "volume_Å³": 8.7, "moment_μB": 0.0}, "at_the_start": {"neighbours": {"O": {"count": 3, "shortest_Å": 1.36, "mean_Å": 1.38}, "Ta": {"count": 2, "shortest_Å": 2.78, "mean_Å": 2.79}}, "charge_e": 2.4, "volume_Å³": 1.5, "moment_μB": 0.0, "atoms_near": "O -1.03 0.02 -0.88; O 0.54 -1.01 0.75; O 0.50 1.29 0.28; Ta -0.75 -0.77 2.56; Ta -0.61 2.46 -1.22; O 1.19 1.83 -1.84; O 0.69 -1.39 -2.42; O 2.85 0.36 -0.13; N -0.87 -2.76 -0.75; Ta -2.87 1.17 0.45; Ta 0.11 2.52 1.90; Ta 2.85 -1.41 0.68; Ta -1.50 -1.62 -2.39; Ta 2.38 2.32 -0.28; Ta -0.08 -3.33 1.01"}, "at_the_top": {"neighbours": {"O": {"count": 2, "shortest_Å": 1.31, "mean_Å": 1.31}, "Ta": {"count": 2, "shortest_Å": 2.57, "mean_Å": 2.62}}, "charge_e": 2.19, "volume_Å³": 3.3, "moment_μB": 0.0, "atoms_near": "O -0.73 0.08 -1.08; O 0.00 0.63 1.15; O 1.81 1.38 -0.66; O 1.34 -1.61 -1.46; Ta 0.20 2.55 -0.28; Ta -0.87 -1.97 -1.59; O 1.40 -1.37 1.93; N -0.17 -2.85 0.22; Ta -2.31 1.05 1.60; N -2.97 -0.50 0.39; N -1.77 2.48 0.09; Ta -2.98 0.19 -1.55; O 0.37 2.53 -2.35; Ta 0.76 2.17 2.76"}, "moving_most_across_the_top": "the guest", "at_the_end": {"neighbours": {"O": {"count": 3, "shortest_Å": 1.37, "mean_Å": 1.42}, "Ta": {"count": 2, "shortest_Å": 2.57, "mean_Å": 2.58}}, "charge_e": 2.38, "volume_Å³": 1.6, "moment_μB": 0.0}, "jump_Å": 1.39, "neighbours_left_behind": 2, "other_atoms_that_moved_over_1_Å": ["O 1.4", "O 1.1"], "band": [[0.0, 0.0], [0.3, 0.68], [0.8, 1.15], [1.5, 0.71], [1.5, 1.11], [1.5, 2.12], [1.2, 2.42], [1.9, 0.38], [2.0, -0.07], [2.1, -0.11], [1.4, 1.4]], "band's_warnings": ["neb_end_point"], "other_bands'_tops_eV": ["2.60"], "moved_with_spin": false, "rise_in_the_cell's_pressure_from_start_to_top_GPa": 0.66, "estimated_change_at_a_relaxed_volume_eV": {"barrier": 0.03}}}, {"hop": 2, "cell": 1, "between_sites_of": "Ta", "no_binding": "The guest's places with and without the vacancy are 2.0 Å apart, so the difference between two sites would count as binding.", "doubts": ["Some of these results are doubtful; see the notes after them."], "barrier_eV": {"r²SCAN": 0.52, "PBEsol": 0.45, "RPBE": 0.51}, "end_over_start_eV": {"r²SCAN": 0.34, "PBEsol": 0.3, "RPBE": 0.32}, "substitution_energy_eV": {"r²SCAN": 1.13, "PBEsol": 1.38, "RPBE": 1.06}, "barrier_of_the_host's_own_atom_eV": {"r²SCAN": 1.73, "PBEsol": 1.81, "RPBE": 1.76}, "vacancy's_formation_energy_with_no_guest_eV": {"r²SCAN": 1.15, "PBEsol": 1.38, "RPBE": 0.66}, "log10_of_the_hop's_rate_per_s": {"100 °C": {"r²SCAN": 5.9, "PBEsol": 6.8, "RPBE": 6.0, "spread": 0.9}, "400 °C": {"r²SCAN": 9.3, "PBEsol": 9.8, "RPBE": 9.3, "spread": 0.5}}, "in_r²SCAN": {"with_no_vacancy": {"distance_from_the_site_Å": 0.9, "neighbours": {"Ta": {"count": 6, "shortest_Å": 2.26, "mean_Å": 2.47}}, "charge_e": -1.27, "volume_Å³": 13.7, "moment_μB": 0.0}, "at_the_start": {"neighbours": {"N": {"count": 2, "shortest_Å": 1.47, "mean_Å": 1.5}, "Ta": {"count": 4, "shortest_Å": 2.4, "mean_Å": 2.61}}, "charge_e": 1.04, "volume_Å³": 6.6, "moment_μB": 0.0, "atoms_near": "N -1.24 0.03 0.79; N 1.42 0.54 0.26; Ta 0.76 1.65 -1.57; Ta -0.14 -0.88 -2.43; Ta -2.15 0.91 -1.13; Ta -2.18 -1.83 0.11; N -0.84 2.74 -0.65; N -2.15 -1.14 -1.78; Ta 2.45 -0.24 2.00; Ta 3.06 -0.39 -0.92; N -0.84 1.30 -2.86; Ta -1.26 -1.04 2.89; N -1.04 -2.77 1.67; N 0.19 -2.86 -2.10"}, "at_the_top": {"neighbours": {"N": {"count": 2, "shortest_Å": 1.4, "mean_Å": 1.42}, "Ta": {"count": 3, "shortest_Å": 2.67, "mean_Å": 2.76}}, "charge_e": 1.84, "volume_Å³": 5.0, "moment_μB": 0.0, "atoms_near": "N -1.38 -0.06 0.23; N 1.28 0.56 -0.35; Ta 2.25 -0.34 1.38; Ta 0.56 1.51 -2.20; Ta -1.45 -1.14 2.25; Ta -2.34 0.80 -1.76; N -1.03 2.61 -1.27; Ta -2.39 -1.94 -0.51; N -1.24 -2.88 1.03; Ta 2.93 -0.48 -1.52; Ta -0.37 -0.93 -3.24; N 0.83 3.28 0.90; N -2.30 -1.23 -2.41; Ta 2.59 2.43 -0.18; Ta -3.26 0.89 1.13"}, "moving_most_across_the_top": "the guest", "at_the_end": {"neighbours": {"N": {"count": 2, "shortest_Å": 1.43, "mean_Å": 1.46}, "Ta": {"count": 2, "shortest_Å": 2.38, "mean_Å": 2.51}}, "charge_e": 1.39, "volume_Å³": 6.7, "moment_μB": 0.0}, "jump_Å": 1.05, "neighbours_left_behind": 4, "other_atoms_that_moved_over_1_Å": [], "band": [[0.0, 0.0], [0.0, 0.01], [0.1, 0.04], [0.2, 0.09], [0.3, 0.22], [0.4, 0.34], [0.6, 0.49], [0.7, 0.52], [0.8, 0.47], [0.9, 0.39], [1.1, 0.36]], "other_bands'_tops_eV": ["0.52"], "moved_with_spin": false, "rise_in_the_cell's_pressure_from_start_to_top_GPa": -0.01, "estimated_change_at_a_relaxed_volume_eV": {"barrier": 0.0}}, "notes_on_the_results": {"doubts": ["At the end, the guest lies over 1 Å from its place in the hop of the host's own atom."]}}, {"hop": 3, "cell": 2, "between_sites_of": "Ta", "no_barrier": "From both sites the guest relaxed to within 1 Å of one place, so it makes no hop between them.", "no_binding": "The guest's places with and without the vacancy are 1.4 Å apart, so the difference between two sites might count as binding.", "substitution_energy_eV": {"r²SCAN": 1.09, "PBEsol": 1.24, "RPBE": 0.86}, "barrier_of_the_host's_own_atom_eV": {"r²SCAN": 0.73, "PBEsol": 0.62, "RPBE": 0.75}, "vacancy's_formation_energy_with_no_guest_eV": {"r²SCAN": 0.76, "PBEsol": 0.92, "RPBE": 0.44}, "in_r²SCAN": {"with_no_vacancy": {"distance_from_the_site_Å": 0.4, "neighbours": {"N": {"count": 1, "shortest_Å": 1.44, "mean_Å": 1.44}, "Ta": {"count": 7, "shortest_Å": 2.29, "mean_Å": 2.71}}, "charge_e": 0.33, "volume_Å³": 8.4, "moment_μB": 0.0}, "at_the_start": {"neighbours": {"N": {"count": 3, "shortest_Å": 1.48, "mean_Å": 1.5}, "Ta": {"count": 2, "shortest_Å": 2.58, "mean_Å": 2.74}}, "charge_e": 2.22, "volume_Å³": 2.4, "moment_μB": 0.0, "atoms_near": "N -0.02 0.55 1.37; N 1.45 -0.23 -0.35; N -1.25 -0.50 -0.69; Ta 1.79 -0.63 1.75; O 0.45 -2.64 -0.64; Ta 2.23 1.74 -0.56; O 0.16 -1.71 2.45; Ta -1.82 0.21 -2.50; Ta -0.86 -0.06 3.12; Ta 1.02 2.28 2.12; Ta -2.97 -1.37 0.13; O 1.65 1.22 -2.58; Ta 2.26 -2.08 -1.30; Ta -0.66 -2.46 -2.36; O 2.54 -2.28 0.74; O -1.75 -3.00 0.82"}}}, {"hop": 4, "cell": 3, "between_sites_of": "Ta", "no_barrier": "From both sites the guest relaxed to within 1 Å of one place, so it makes no hop between them.", "left_the_site": "With no vacancy beside it, the guest slid 1.0 Å off the site.", "no_binding": "The guest's places with and without the vacancy are 2.1 Å apart, so the difference between two sites would count as binding.", "substitution_energy_eV": {"r²SCAN": 1.1, "PBEsol": 1.63, "RPBE": 1.06}, "barrier_of_the_host's_own_atom_eV": {"r²SCAN": 1.41, "PBEsol": 1.34, "RPBE": 1.49}, "vacancy's_formation_energy_with_no_guest_eV": {"r²SCAN": -0.07, "PBEsol": 0.82, "RPBE": -0.15}, "in_r²SCAN": {"with_no_vacancy": {"distance_from_the_site_Å": 1.0, "neighbours": {"N": {"count": 1, "shortest_Å": 1.47, "mean_Å": 1.47}, "Ta": {"count": 5, "shortest_Å": 2.3, "mean_Å": 2.36}}, "charge_e": -0.19, "volume_Å³": 10.0, "moment_μB": 0.0}, "at_the_start": {"neighbours": {"N": {"count": 2, "shortest_Å": 1.52, "mean_Å": 1.57}, "O": {"count": 1, "shortest_Å": 1.47, "mean_Å": 1.47}, "Ta": {"count": 3, "shortest_Å": 2.48, "mean_Å": 2.58}}, "charge_e": 1.73, "volume_Å³": 3.4, "moment_μB": 0.0, "atoms_near": "O 0.40 -1.41 -0.07; N 1.11 0.99 -0.32; N -1.59 0.09 -0.24; Ta 1.04 1.52 1.66; Ta -1.74 0.72 1.81; Ta 0.52 -1.56 2.07; O -1.56 -1.38 1.80; N -0.45 -0.96 -2.77; Ta -0.73 -2.55 -1.63; Ta 1.05 2.21 -1.99; Ta -2.42 -0.06 -2.19; Ta -2.77 -1.77 0.14; N -0.13 0.72 3.23; N -0.39 3.21 -0.84"}}}], "run_times": ["r²SCAN relaxations and elastic bands in our DFT code, for a hop into a vacancy, 4 runs (111 atoms): 40 to 63 s each on one H200.", "searches for lower electronic states, and single points in r²SCAN, PBEsol and RPBE, in our DFT code, 6 runs (111 to 112 atoms): 53 to 161 s each on one H200.", "a search for paths on the learned potential PET-MAD-S 1.6, 4 runs (111 atoms): 82 to 1,694 s each on 4 vCPUs (AMD EPYC).", "r²SCAN relaxations and elastic bands in our DFT code, for a hop into a vacancy, 4 runs (111 atoms): 22 to 382 s each on one H100.", "searches for lower electronic states, and single points in r²SCAN, PBEsol and RPBE, in our DFT code, 9 runs (111 to 112 atoms): 49 to 133 s each on one H100.", "r²SCAN relaxations in our DFT code, of a guest on the host's site, 4 runs (112 atoms): 415 to 763 s each on 8 vCPUs (AMD EPYC, Intel Xeon).", "r²SCAN relaxation of an element's crystal in our DFT code, 2 runs (1 to 12 atoms): 19 to 24 s each on 8 vCPUs (AMD EPYC, Intel Xeon).", "PBEsol relaxation of an element's crystal in our DFT code, 2 runs (1 to 12 atoms): 14 to 18 s each on 8 vCPUs (AMD EPYC, Intel Xeon).", "RPBE relaxation of an element's crystal in our DFT code, 2 runs (1 to 12 atoms): 14 s each on 8 vCPUs (AMD EPYC)."]}